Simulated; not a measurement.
{"formula": "SrIr", "space_group": "P6_3/mmc", "property": "plasma frequency and Fermi velocity", "method": {"name": "r²SCAN", "program": "The DFT code and BoltzTraP2 26.3.1", "known_error": "In our tests on 28 metals, its plasma frequencies missed the measured ones by 13% in the median and were mostly too high, most of all in the magnets Fe and FeSn, at 1.7 and 2.6 times the measured."}, "notes": ["BoltzTraP2 interpolated the bands from 2540 irreducible k-points. The sums over the Fermi surface are at 300 K, without spin–orbit coupling. The plasma frequency is Drude's, unscreened. All electrons are taken to have one mean free path λ, which isn't calculated. Correlations that make electrons heavier are left out."], "caution": "Some of these results are doubtful; see the notes after them.", "structure": {"cell": {"a": 5.133, "c": 4.816}, "sites": [["Sr", "2c", "1/3", "2/3", 0.25], ["Ir", "2a", 0, 0, 0]], "relaxed_in": "r²SCAN", "starting_structure": "a calculated one from the Alexandria database"}, "values": {"plasma_frequency_eV": 5.38, "rms_fermi_velocity_1e5_m_per_s": 10.7, "resistivity_times_mean_free_path_1e-16_ohm_m2": 19.1, "lowest_plasma_frequency_eV": 1.61, "highest_plasma_frequency_eV": 9.03, "resistivity_times_mean_free_path_along_best_axis_1e-16_ohm_m2": 7.05, "resistivity_times_mean_free_path_along_worst_axis_1e-16_ohm_m2": 132}, "ground_state": {"method": "r²SCAN", "program": "dft", "energy_above_hull_meV_per_atom": 0, "magnetic_order": "none"}, "notes_on_the_results": {"notes": ["The plasma frequency is 1.61 eV in the ab plane and 9.03 along c, with a root mean square of 5.38. On their own k-mesh, these sums have 0.27 states per eV and atom at the Fermi level.", "The resistivity times λ is 132 × 10⁻¹⁶ Ω m² in the ab plane and 7.05 along c, with a harmonic mean of 19.1.", "Its free electrons move almost only along one direction. Such a metal often opens a gap by a Peierls distortion, which needs a larger cell or less symmetry than the relaxation allows."]}, "run_times": {"this_property": ["r²SCAN single point with band energies, 7 runs (4 atoms, 8×8×8 k-mesh): from 9 s (bands at 72 k-points) to 19 s (bands at 320 k-points) on 4 vCPUs (AMD EPYC), summing to 92 s.", "r²SCAN single point with band energies, 2 runs (4 atoms, 8×8×8 k-mesh): 9 s (bands at 910 k-points) and 17 s (bands at 2,540 k-points) on 16 vCPUs (AMD EPYC).", "BoltzTraP2, band interpolation and Boltzmann transport, 5 runs (4 atoms, 3 bands): from 9 s (72 irreducible k-points) to 69 s (2,540 irreducible k-points) on 4 vCPUs (AMD EPYC), summing to 1.9 min.", "Together these used 21 vCPU-minutes."]}}